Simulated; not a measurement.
{"formula": "RbKCoO3", "space_group": "P2_1/m", "property": "Bader charges", "method": {"name": "r²SCAN+U (U = 2.3 eV on Co), with Bader's analysis of the density", "program": "our DFT code", "known_error": "In our tests on over 100 crystals, our DFT code's and VASP's mean charges of an element differed by 0.01 e in the median, and by about 0.3 e at most, in perchlorates, where our DFT code's match a calculation with all the electrons."}, "notes": ["Sites are numbered by element in the order of the structure's list, and are given only where an element's atoms differ by 0.05 e or more.", "A Bader charge is not an oxidation state: in a salt it's usually smaller, and in an alloy it also counts how the atoms share the space.", "Our own script averages the atoms' charges, and gives any maximum of the density on a bond between two like atoms of a non-metal or metalloid to those atoms.", "The remaining notes are on the crystal's structure and ground state.", "In our tests on oxides, the gap in r²SCAN with a U missed measured ones by 0.5 eV on average, and was about as often too wide as too narrow.", "r²SCAN+U can choose the wrong magnetic order, or give one to a crystal that really has none."], "values": {"mean_charges_e": {"Rb": 0.84, "K": 0.84, "Co": 1.63, "O": -1.1}, "charges_of_unlike_sites_e": {"O1": -1.15, "O2": -1.08}, "mean_basin_volumes_Å3": {"Rb": 23.0, "K": 18.4, "Co": 8.1, "O": 15.0}}, "structure": {"cell": {"a": 6.035, "b": 5.337, "c": 6.212, "beta": 109.13}, "sites": [["Rb", "2e", 0.1857, 0.25, 0.0046], ["K", "2e", 0.5123, 0.25, 0.6858], ["Co", "2e", 0.9295, 0.25, 0.4219], ["O", "2e", 0.6967, 0.25, 0.1562], ["O", "4f", 0.1393, 0.0004, 0.3978]], "relaxed_in": "r²SCAN+U (U = 2.3 eV on Co)", "starting_structure": "a calculated one from the Alexandria database"}, "ground_state": {"method": "r²SCAN+U", "program": "our DFT code", "energy_above_hull_meV_per_atom": 39, "magnetic_order": "antiferromagnetic"}, "run_times": {"this_property": ["Our DFT code, r²SCAN+U single point with Bader charges (12 atoms, 216 k-points, spin-polarised): 43 s on 16 vCPUs (Intel Xeon)."]}}